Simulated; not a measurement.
{"series": "Core levels after adsorption of BuOH on amorphous SiO₂", "what_changes": "how the surface is ended", "about": "These values are gathered from the members' own records, and the series may have further members that aren't given here. A pair of members is compared in the methods that have both. The methods disagree on it if two put it in opposite orders, each by more than any stated margin, and it's otherwise too close to tell if one is within that margin. Signs are counted likewise. A percentage is null where the mean size is within the margin. Agreement between methods doesn't show that they're right.", "quantities": [{"quantity": "O 1s binding energy from the clean face's vacuum level, in eV", "methods_and_checks": ["Plane-wave PAW DFT in VASP 6.6.1, as the difference of total energies with and without a core hole, corrected on a surface for the hole's periodic images. Each functional takes the same structure, which r²SCAN+rVV10 in our DFT code relaxed, mostly from a learned potential's proposal. Each element's binding energies are tied to one measured line, so the functionals' agreement on their size shows little, and it's their changes between members that test them. The runs have a frozen core, and on our test molecules r²SCAN's 2p shifts of Al, Si, P and S were on average 6 to 7% larger than all-electron PySCF's, by up to 0.6 eV, and some metals' were off by as large a share or more. A small shift whose initial- and final-state parts nearly cancel can be off by a larger one. A member with unlike atoms of an element gives the sort that its note names. Unless the quantity names an element, that atom can be of another element from one member to the next, as the one that binds comes first. Outside metals each face has its own zero, its vacuum level, so a change of binding energy between faces includes that of their potentials, and spectra wouldn't show it as it stands. Members can differ in their site and coverage, and their own records have the known errors."], "members": [{"member": "amorphous SiO₂ with 4.1 OH per nm²", "note": "1s of O in BuOH (which has no bond to the surface), bonded to H and C; its sort is unchecked against measurements", "r²SCAN": 538.46, "HSE06": 538.45, "PBEsol": 538.48}, {"member": "dried amorphous SiO₂, with strained, exposed Si and 1.4 free OH per nm²", "note": "1s of O in BuOH, bonded to H and C, and to Si of the surface; its sort is unchecked against measurements", "r²SCAN": 541.03, "HSE06": 541.05, "PBEsol": 541.0}], "agreement": {"margin": 0.1, "all methods": {"on_each_member's_sign": {"agree": 2, "disagree": 0}, "on_each_pair's_order": {"agree": 1, "disagree": 0}}, "HSE06 against r²SCAN": {"on_each_member's_sign": {"agree": 2, "disagree": 0}, "on_each_pair's_order": {"agree": 1, "disagree": 0}, "mean_difference": 0.005, "mean_absolute_difference_as_percent_of_the_mean_size": 0.0, "mean_absolute_difference_in_changes_between_members_as_percent_of_their_mean_size": 1.2}, "PBEsol against r²SCAN": {"on_each_member's_sign": {"agree": 2, "disagree": 0}, "on_each_pair's_order": {"agree": 1, "disagree": 0}, "mean_difference": -0.005, "mean_absolute_difference_as_percent_of_the_mean_size": 0.0, "mean_absolute_difference_in_changes_between_members_as_percent_of_their_mean_size": 1.9}}}, {"quantity": "shift from free BuOH's O bonded to H and C, in eV", "methods_and_checks": ["Plane-wave PAW DFT in VASP 6.6.1, as the difference of total energies with and without a core hole, corrected on a surface for the hole's periodic images. Each functional takes the same structure, which r²SCAN+rVV10 in our DFT code relaxed, mostly from a learned potential's proposal. Each element's binding energies are tied to one measured line, so the functionals' agreement on their size shows little, and it's their changes between members that test them. The runs have a frozen core, and on our test molecules r²SCAN's 2p shifts of Al, Si, P and S were on average 6 to 7% larger than all-electron PySCF's, by up to 0.6 eV, and some metals' were off by as large a share or more. A small shift whose initial- and final-state parts nearly cancel can be off by a larger one. A member with unlike atoms of an element gives the sort that its note names. Unless the quantity names an element, that atom can be of another element from one member to the next, as the one that binds comes first. Outside metals each face has its own zero, its vacuum level, so a change of binding energy between faces includes that of their potentials, and spectra wouldn't show it as it stands. Members can differ in their site and coverage, and their own records have the known errors."], "members": [{"member": "amorphous SiO₂ with 4.1 OH per nm²", "note": "1s of O in BuOH (which has no bond to the surface), bonded to H and C; counted from free BuOH's O bonded to H and C; its sort is unchecked against measurements", "r²SCAN": -0.18, "HSE06": -0.19, "PBEsol": -0.23}, {"member": "dried amorphous SiO₂, with strained, exposed Si and 1.4 free OH per nm²", "note": "1s of O in BuOH, bonded to H and C, and to Si of the surface; counted from free BuOH's O bonded to H and C; its sort is unchecked against measurements", "r²SCAN": 2.39, "HSE06": 2.41, "PBEsol": 2.29}], "agreement": {"margin": 0.1, "all methods": {"on_each_member's_sign": {"agree": 2, "disagree": 0}, "on_each_pair's_order": {"agree": 1, "disagree": 0}}, "HSE06 against r²SCAN": {"on_each_member's_sign": {"agree": 2, "disagree": 0}, "on_each_pair's_order": {"agree": 1, "disagree": 0}, "mean_difference": 0.005, "mean_absolute_difference_as_percent_of_the_mean_size": 1.2, "mean_absolute_difference_in_changes_between_members_as_percent_of_their_mean_size": 1.2}, "PBEsol against r²SCAN": {"on_each_member's_sign": {"agree": 2, "disagree": 0}, "on_each_pair's_order": {"agree": 1, "disagree": 0}, "mean_difference": -0.075, "mean_absolute_difference_as_percent_of_the_mean_size": 5.8, "mean_absolute_difference_in_changes_between_members_as_percent_of_their_mean_size": 1.9}}}, {"quantity": "C 1s binding energy from the clean face's vacuum level, in eV", "methods_and_checks": ["Plane-wave PAW DFT in VASP 6.6.1, as the difference of total energies with and without a core hole, corrected on a surface for the hole's periodic images. Each functional takes the same structure, which r²SCAN+rVV10 in our DFT code relaxed, mostly from a learned potential's proposal. Each element's binding energies are tied to one measured line, so the functionals' agreement on their size shows little, and it's their changes between members that test them. The runs have a frozen core, and on our test molecules r²SCAN's 2p shifts of Al, Si, P and S were on average 6 to 7% larger than all-electron PySCF's, by up to 0.6 eV, and some metals' were off by as large a share or more. A small shift whose initial- and final-state parts nearly cancel can be off by a larger one. A member with unlike atoms of an element gives the sort that its note names. Unless the quantity names an element, that atom can be of another element from one member to the next, as the one that binds comes first. Outside metals each face has its own zero, its vacuum level, so a change of binding energy between faces includes that of their potentials, and spectra wouldn't show it as it stands. Members can differ in their site and coverage, and their own records have the known errors."], "members": [{"member": "amorphous SiO₂ with 4.1 OH per nm²", "note": "1s of C in BuOH (which has no bond to the surface), bonded to 2 H, O and C; its sort is unchecked against measurements", "r²SCAN": 291.94, "HSE06": 291.98, "PBEsol": 291.89}, {"member": "dried amorphous SiO₂, with strained, exposed Si and 1.4 free OH per nm²", "note": "1s of C in BuOH, bonded to 2 H, O and C; its sort is unchecked against measurements", "r²SCAN": 293.22, "HSE06": 293.33, "PBEsol": 293.13}], "agreement": {"margin": 0.1, "all methods": {"on_each_member's_sign": {"agree": 2, "disagree": 0}, "on_each_pair's_order": {"agree": 1, "disagree": 0}}, "HSE06 against r²SCAN": {"on_each_member's_sign": {"agree": 2, "disagree": 0}, "on_each_pair's_order": {"agree": 1, "disagree": 0}, "mean_difference": 0.075, "mean_absolute_difference_as_percent_of_the_mean_size": 0.0, "mean_absolute_difference_in_changes_between_members_as_percent_of_their_mean_size": 5.5}, "PBEsol against r²SCAN": {"on_each_member's_sign": {"agree": 2, "disagree": 0}, "on_each_pair's_order": {"agree": 1, "disagree": 0}, "mean_difference": -0.07, "mean_absolute_difference_as_percent_of_the_mean_size": 0.0, "mean_absolute_difference_in_changes_between_members_as_percent_of_their_mean_size": 3.1}}}, {"quantity": "shift from free BuOH's C bonded to 2 H, O and C, in eV", "methods_and_checks": ["Plane-wave PAW DFT in VASP 6.6.1, as the difference of total energies with and without a core hole, corrected on a surface for the hole's periodic images. Each functional takes the same structure, which r²SCAN+rVV10 in our DFT code relaxed, mostly from a learned potential's proposal. Each element's binding energies are tied to one measured line, so the functionals' agreement on their size shows little, and it's their changes between members that test them. The runs have a frozen core, and on our test molecules r²SCAN's 2p shifts of Al, Si, P and S were on average 6 to 7% larger than all-electron PySCF's, by up to 0.6 eV, and some metals' were off by as large a share or more. A small shift whose initial- and final-state parts nearly cancel can be off by a larger one. A member with unlike atoms of an element gives the sort that its note names. Unless the quantity names an element, that atom can be of another element from one member to the next, as the one that binds comes first. Outside metals each face has its own zero, its vacuum level, so a change of binding energy between faces includes that of their potentials, and spectra wouldn't show it as it stands. Members can differ in their site and coverage, and their own records have the known errors."], "members": [{"member": "amorphous SiO₂ with 4.1 OH per nm²", "note": "1s of C in BuOH (which has no bond to the surface), bonded to 2 H, O and C; counted from free BuOH's C bonded to 2 H, O and C; its sort is unchecked against measurements", "r²SCAN": -0.14, "HSE06": -0.14, "PBEsol": -0.21}, {"member": "dried amorphous SiO₂, with strained, exposed Si and 1.4 free OH per nm²", "note": "1s of C in BuOH, bonded to 2 H, O and C; counted from free BuOH's C bonded to 2 H, O and C; its sort is unchecked against measurements", "r²SCAN": 1.13, "HSE06": 1.2, "PBEsol": 1.03}], "agreement": {"margin": 0.1, "all methods": {"on_each_member's_sign": {"agree": 2, "disagree": 0}, "on_each_pair's_order": {"agree": 1, "disagree": 0}}, "HSE06 against r²SCAN": {"on_each_member's_sign": {"agree": 2, "disagree": 0}, "on_each_pair's_order": {"agree": 1, "disagree": 0}, "mean_difference": 0.035, "mean_absolute_difference_as_percent_of_the_mean_size": 5.5, "mean_absolute_difference_in_changes_between_members_as_percent_of_their_mean_size": 5.5}, "PBEsol against r²SCAN": {"on_each_member's_sign": {"agree": 2, "disagree": 0}, "on_each_pair's_order": {"agree": 1, "disagree": 0}, "mean_difference": -0.085, "mean_absolute_difference_as_percent_of_the_mean_size": 13.4, "mean_absolute_difference_in_changes_between_members_as_percent_of_their_mean_size": 2.4}}}, {"quantity": "shift from free BuOH's C bonded to 3 H and C, in eV", "methods_and_checks": ["Plane-wave PAW DFT in VASP 6.6.1, as the difference of total energies with and without a core hole, corrected on a surface for the hole's periodic images. Each functional takes the same structure, which r²SCAN+rVV10 in our DFT code relaxed, mostly from a learned potential's proposal. Each element's binding energies are tied to one measured line, so the functionals' agreement on their size shows little, and it's their changes between members that test them. The runs have a frozen core, and on our test molecules r²SCAN's 2p shifts of Al, Si, P and S were on average 6 to 7% larger than all-electron PySCF's, by up to 0.6 eV, and some metals' were off by as large a share or more. A small shift whose initial- and final-state parts nearly cancel can be off by a larger one. A member with unlike atoms of an element gives the sort that its note names. Unless the quantity names an element, that atom can be of another element from one member to the next, as the one that binds comes first. Outside metals each face has its own zero, its vacuum level, so a change of binding energy between faces includes that of their potentials, and spectra wouldn't show it as it stands. Members can differ in their site and coverage, and their own records have the known errors."], "members": [{"member": "amorphous SiO₂ with 4.1 OH per nm²", "note": "1s of C in BuOH (which has no bond to the surface), bonded to 3 H and C; counted from free BuOH's C bonded to 3 H and C; its sort is unchecked against measurements", "r²SCAN": -0.99, "HSE06": -0.99, "PBEsol": -1.05}, {"member": "dried amorphous SiO₂, with strained, exposed Si and 1.4 free OH per nm²", "note": "1s of C in BuOH, bonded to 3 H and C; counted from free BuOH's C bonded to 3 H and C; its sort is unchecked against measurements", "r²SCAN": 0.12, "HSE06": 0.13, "PBEsol": 0.05}], "agreement": {"margin": 0.1, "all methods": {"on_each_member's_sign": {"agree": 1, "disagree": 0, "too_close_to_tell": 1}, "on_each_pair's_order": {"agree": 1, "disagree": 0}}, "HSE06 against r²SCAN": {"on_each_member's_sign": {"agree": 2, "disagree": 0}, "on_each_pair's_order": {"agree": 1, "disagree": 0}, "mean_difference": 0.005, "mean_absolute_difference_as_percent_of_the_mean_size": 0.9, "mean_absolute_difference_in_changes_between_members_as_percent_of_their_mean_size": 0.9}, "PBEsol against r²SCAN": {"on_each_member's_sign": {"agree": 1, "disagree": 0, "too_close_to_tell": 1}, "on_each_pair's_order": {"agree": 1, "disagree": 0}, "mean_difference": -0.065, "mean_absolute_difference_as_percent_of_the_mean_size": 11.7, "mean_absolute_difference_in_changes_between_members_as_percent_of_their_mean_size": 0.9}}}, {"quantity": "shift from free BuOH's C bonded to 2 H and 2 C, in eV", "methods_and_checks": ["Plane-wave PAW DFT in VASP 6.6.1, as the difference of total energies with and without a core hole, corrected on a surface for the hole's periodic images. Each functional takes the same structure, which r²SCAN+rVV10 in our DFT code relaxed, mostly from a learned potential's proposal. Each element's binding energies are tied to one measured line, so the functionals' agreement on their size shows little, and it's their changes between members that test them. The runs have a frozen core, and on our test molecules r²SCAN's 2p shifts of Al, Si, P and S were on average 6 to 7% larger than all-electron PySCF's, by up to 0.6 eV, and some metals' were off by as large a share or more. A small shift whose initial- and final-state parts nearly cancel can be off by a larger one. A member with unlike atoms of an element gives the sort that its note names. Unless the quantity names an element, that atom can be of another element from one member to the next, as the one that binds comes first. Outside metals each face has its own zero, its vacuum level, so a change of binding energy between faces includes that of their potentials, and spectra wouldn't show it as it stands. Members can differ in their site and coverage, and their own records have the known errors."], "members": [{"member": "amorphous SiO₂ with 4.1 OH per nm²", "note": "1s of C in BuOH (which has no bond to the surface), bonded to 2 H and 2 C; counted from free BuOH's C bonded to 2 H and 2 C (the mean of 2 such atoms, at 290.44 eV in r²SCAN, which lie from 290.39 to 290.48); its sort is unchecked against measurements", "r²SCAN": -0.73, "HSE06": -0.74, "PBEsol": -0.8}, {"member": "dried amorphous SiO₂, with strained, exposed Si and 1.4 free OH per nm²", "note": "1s of C in BuOH, bonded to 2 H and 2 C; the mean of 1 at 0.38 and 1 at 1.00 in r²SCAN; counted from free BuOH's C bonded to 2 H and 2 C (the one at 290.39 eV in r²SCAN, 1.52 and 1.52 Å from its heavy neighbours) and free BuOH's C bonded to 2 H and 2 C (the one at 290.48 eV in r²SCAN, 1.51 and 1.52 Å from its heavy neighbours); its sort is unchecked against measurements", "r²SCAN": 0.69, "HSE06": 0.7, "PBEsol": 0.61}], "agreement": {"margin": 0.1, "all methods": {"on_each_member's_sign": {"agree": 2, "disagree": 0}, "on_each_pair's_order": {"agree": 1, "disagree": 0}}, "HSE06 against r²SCAN": {"on_each_member's_sign": {"agree": 2, "disagree": 0}, "on_each_pair's_order": {"agree": 1, "disagree": 0}, "mean_difference": 0.0, "mean_absolute_difference_as_percent_of_the_mean_size": 1.4, "mean_absolute_difference_in_changes_between_members_as_percent_of_their_mean_size": 1.4}, "PBEsol against r²SCAN": {"on_each_member's_sign": {"agree": 2, "disagree": 0}, "on_each_pair's_order": {"agree": 1, "disagree": 0}, "mean_difference": -0.075, "mean_absolute_difference_as_percent_of_the_mean_size": 10.6, "mean_absolute_difference_in_changes_between_members_as_percent_of_their_mean_size": 0.7}}}]}